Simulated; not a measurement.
{"formula": "AuOCl", "space_group": "R-3", "property": "Bader charges", "method": {"name": "r²SCAN, with Bader's analysis of the density", "program": "our DFT code", "known_error": "In our tests on over 100 crystals, our DFT code's and VASP's mean charges of an element differed by 0.01 e in the median, and by about 0.3 e at most, in perchlorates, where our DFT code's match a calculation with all the electrons."}, "notes": ["A Bader charge is not an oxidation state: in a salt it's usually smaller, and in an alloy it also counts how the atoms share the space.", "Our own script averages the atoms' charges, and gives any maximum of the density on a bond between two like atoms of a non-metal or metalloid to those atoms.", "The values leave out spin–orbit coupling.", "The remaining notes are on the crystal's structure and ground state.", "In our tests on compounds of Rh, Ir, Pd, Pt or Au with oxygen or a halogen, the gap in r²SCAN was typically 30 to 50% narrower than HSE06's, which may itself be too wide."], "structure": {"cell": {"a": 13.684, "c": 6.468}, "sites": [["Au", "18f", 0.0588, 0.4698, 0.1733], ["O", "18f", 0.0118, 0.5857, 0.1165], ["Cl", "18f", 0.0681, 0.1822, 0.8009]], "relaxed_in": "r²SCAN", "starting_structure": "a measured one from the Crystallography Open Database"}, "values": {"mean_charges_e": {"Au": 1.13, "O": -0.79, "Cl": -0.34}, "mean_basin_volumes_Å3": {"Au": 18.5, "O": 11.7, "Cl": 27.6}}, "ground_state": {"method": "r²SCAN", "program": "our DFT code", "energy_above_hull_meV_per_atom": 0, "magnetic_order": "none"}, "run_times": {"this_property": ["Our DFT code, r²SCAN single point with Bader charges (18 atoms, 128 k-points): 17 s on 16 vCPUs (AMD EPYC)."]}}